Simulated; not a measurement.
{"formula": "Sr2La2CuTi3O12", "space_group": "P4/mmm", "property": "band gap", "method": {"name": "HSE06, without phonons or spin–orbit coupling", "program": "dft", "known_error": "In our tests on nine magnetic oxides of copper, HSE06's gap was always wider than the measured one, by 1.4 eV on average."}, "notes": ["Whether the gap is direct is judged in the zone of the magnetic cell, which is twice as large as the crystal's primitive cell and folds its bands.", "The remaining notes are on the crystal's structure and ground state.", "r²SCAN can choose the wrong magnetic order, or give one to a crystal that really has none."], "structure": {"cell": {"a": 3.851, "c": 17.046}, "sites": [["Sr", "2g", 0, 0, 0.0994], ["La", "2g", 0, 0, 0.3737], ["Cu", "1c", 0.5, 0.5, 0], ["Ti", "1d", 0.5, 0.5, 0.5], ["Ti", "2h", 0.5, 0.5, 0.2527], ["O", "2e", 0, 0.5, 0.5], ["O", "2f", 0, 0.5, 0], ["O", "2h", 0.5, 0.5, 0.15], ["O", "2h", 0.5, 0.5, 0.3871], ["O", "4i", 0, 0.5, 0.2764]], "relaxed_in": "r²SCAN", "starting_structure": "a calculated one from the Open Quantum Materials Database"}, "values": {"band_gap_eV": 1.42, "gap_type": "indirect", "least_direct_gap_eV": 2.2, "sizes_of_the_largest_moments_within_atomic_spheres_μB": {"Cu": 0.67}}, "ground_state": {"method": "r²SCAN", "program": "dft", "energy_above_hull_meV_per_atom": 37, "band_gap_eV": 0.08, "magnetic_order": "antiferromagnetic"}, "run_times": {"this_property": ["HSE06 single point with band energies, 2 runs (40 atoms, 25 k-points, spin-polarised): 1.8 min (bands at 3 k-points) and 2.0 min (bands at 4 k-points) on 32 vCPUs (Intel Xeon)."]}}